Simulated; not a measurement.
{"formula": "Na2BiAuCl6", "space_group": "P1", "property": "electric field gradients and quadrupole couplings", "method": {"name": "r²SCAN+rVV10", "program": "dft", "known_error": "These runs use's own PAW data, which differ from the ground state's."}, "notes": ["Spin–orbit coupling is left out, which can move the gradients at and beside Bi and Au. In our tests it moved some heavy elements' by next to nothing, and Bi's in Bi₂Se₃ by over half.", "The remaining notes are on the crystal's structure and ground state.", "Without spin–orbit coupling, the gap in r²SCAN+rVV10 of a compound of Pb, Bi or Po can be far wider than the real one, as it is in PbTe and Bi₂Te₃.", "With spin–orbit coupling a gap in r²SCAN+rVV10 is usually too narrow, so it needn't be nearer the real one than the gap without."], "structure": {"cell": {"a": 6.929, "b": 6.982, "c": 7.379, "alpha": 90.9, "beta": 115.04, "gamma": 120.85}, "sites": [["Na", "1a", 0, 0, 0], ["Na", "1a", 0.0547, 0.5031, 0.5533], ["Bi", "1a", 0.6501, 0.3057, 0.9512], ["Au", "1a", 0.6451, 0.8833, 0.2548], ["Cl", "1a", 0.1252, 0.4074, 0.2228], ["Cl", "1a", 0.1763, 0.224, 0.7461], ["Cl", "1a", 0.4974, 0.111, 0.2595], ["Cl", "1a", 0.5303, 0.9276, 0.7269], ["Cl", "1a", 0.8255, 0.5827, 0.7461], ["Cl", "1a", 0.8651, 0.7234, 0.261]], "relaxed_in": "r²SCAN+rVV10", "starting_structure": "a calculated one from the Alexandria database"}, "values": {"sites": {"Na1": {"Vzz_1e21_V_per_m2": 0.22, "asymmetry": 0.43, "isotope": "23Na", "quadrupole_coupling_size_MHz": 0.561, "highest_NQR_line_MHz": 0.289}, "Na2": {"Vzz_1e21_V_per_m2": 0.36, "asymmetry": 0.58, "isotope": "23Na", "quadrupole_coupling_size_MHz": 0.917, "highest_NQR_line_MHz": 0.483}, "Bi": {"Vzz_1e21_V_per_m2": -8.77, "asymmetry": 0.25, "Vzz_axis": "towards a neighbouring Cl", "isotope": "209Bi", "quadrupole_coupling_size_MHz": 89.5, "highest_NQR_line_MHz": 14.8}, "Au": {"Vzz_1e21_V_per_m2": -34.8, "asymmetry": 0.24, "isotope": "197Au", "quadrupole_coupling_size_MHz": 461, "highest_NQR_line_MHz": 233}, "Cl1": {"Vzz_1e21_V_per_m2": 8.54, "asymmetry": 0.26, "isotope": "35Cl", "quadrupole_coupling_size_MHz": 16.9, "highest_NQR_line_MHz": 8.53}, "Cl2": {"Vzz_1e21_V_per_m2": 9.05, "asymmetry": 0.27, "isotope": "35Cl", "quadrupole_coupling_size_MHz": 17.9, "highest_NQR_line_MHz": 9.04}, "Cl3": {"Vzz_1e21_V_per_m2": 13.9, "asymmetry": 0.36, "isotope": "35Cl", "quadrupole_coupling_size_MHz": 27.5, "highest_NQR_line_MHz": 14.0}, "Cl4": {"Vzz_1e21_V_per_m2": 11.7, "asymmetry": 0.17, "isotope": "35Cl", "quadrupole_coupling_size_MHz": 23.1, "highest_NQR_line_MHz": 11.6}, "Cl5": {"Vzz_1e21_V_per_m2": 12.7, "asymmetry": 0.3, "isotope": "35Cl", "quadrupole_coupling_size_MHz": 25.0, "highest_NQR_line_MHz": 12.7}, "Cl6": {"Vzz_1e21_V_per_m2": 15.0, "asymmetry": 0.3, "isotope": "35Cl", "quadrupole_coupling_size_MHz": 29.7, "highest_NQR_line_MHz": 15.0}}}, "ground_state": {"method": "r²SCAN+rVV10", "program": "dft", "energy_above_hull_meV_per_atom": 53, "magnetic_order": "none"}, "notes_on_the_results": {"notes": ["The gradients are for atoms at rest. Vzz is the tensor's principal value of largest size. A coupling is the size of eQVzz/h, for the isotope's tabulated quadrupole moment Q (Stone, IAEA, INDC(NDS)-0833, 2021, and for Bi arXiv:2503.19488). A site's number counts its element's sites in the structure's order.", "By Löwdin's projections in the DFT code, Bi's p orbital along the axis of Vzz holds 0.63 electrons, and the two across it 0.61 each on average. These counts move charge from anions to cations, so they compare only between sites with like neighbours, and to about 0.03 electron. In our tests an imbalance of under 0.2 electron followed the gradient poorly.", "The gradient at Au is less sure than the known error says. Those of linear gold(I) were 11 to 38% too small, and those of square-planar gold(III) up to 1.9 mm/s off, most of all where the measured one is near zero."]}, "run_times": {"this_property": ["r²SCAN+rVV10 single point with electric field gradients (10 atoms, 168 k-points): 34 s on 4 vCPUs (Intel Xeon).", "r²SCAN+rVV10 single point (10 atoms, 168 k-points): 24 s on 16 vCPUs (Intel Xeon).", "Together these used 8.7 vCPU-minutes."]}}